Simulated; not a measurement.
{"material": "amorphous Ge₄₆Se₅₄", "nominal_atomic_percent": {"Ge": 46.0, "Se": 54.0}, "how_its_cells_were_made": "A learned potential (a NEP) cooled 6 melts of about 100 atoms (starting temperature 1200 K) at 0.7 K/ps, under 0.3 GPa, and another, PET-MAD, annealed them. VASP, in r²SCAN+rVV10 without spin, then relaxed each glass's atoms and volume at 0 K. The melts were cooled under a load, which was chosen to bring six trial glasses near their measured densities. So fast a quench leaves more disorder than a real glass has, and the composition may really crystallise or unmix.", "cell": "Number 5 of 6. One cell's values scatter about the glass's.", "atoms_in_the_cell": {"Ge": 46, "Se": 54}, "structure": {"method": "A learned potential's quench, last relaxed in r²SCAN+rVV10 by our DFT code.", "cubic_cell_side_angstrom": 13.962, "positions_angstrom": {"Ge": [[3.91, 4.8, 9.71], [3.67, 8.28, 9.92], [6.57, 3.25, 0.75], [5.75, 0.56, 12.94], [12.74, 8.92, 11.82], [3.44, 8.48, 6.41], [7.79, 0.0, 7.49], [5.37, 11.55, 0.79], [6.6, 9.68, 11.26], [12.76, 0.7, 2.48], [8.6, 4.21, 3.72], [7.47, 4.98, 11.6], [8.94, 9.14, 2.56], [6.02, 12.03, 10.7], [10.54, 2.55, 3.55], [3.48, 0.3, 6.88], [7.22, 1.41, 11.09], [12.47, 12.95, 7.75], [0.54, 2.54, 12.99], [1.58, 11.95, 2.45], [3.0, 8.9, 2.53], [2.52, 5.61, 11.85], [10.82, 6.42, 10.84], [8.05, 6.4, 2.2], [12.75, 5.42, 12.12], [11.79, 11.22, 3.76], [8.18, 5.94, 7.89], [8.81, 12.12, 13.58], [8.08, 12.81, 4.88], [13.38, 4.75, 1.52], [11.77, 1.88, 10.47], [9.72, 8.45, 4.83], [10.63, 5.98, 7.28], [2.49, 3.59, 6.18], [7.23, 10.02, 7.81], [9.97, 2.59, 7.03], [12.58, 12.62, 10.99], [6.52, 10.13, 2.69], [2.61, 6.49, 5.01], [1.09, 10.27, 9.01], [0.43, 10.29, 5.58], [12.42, 12.02, 0.4], [9.13, 7.54, 12.45], [4.06, 1.91, 3.56], [4.27, 12.68, 4.91], [11.21, 8.01, 1.26]], "Se": [[4.49, 6.75, 8.23], [13.15, 10.22, 2.07], [9.82, 5.93, 0.51], [10.39, 1.0, 5.38], [9.6, 11.63, 2.94], [8.03, 3.85, 6.19], [0.29, 13.88, 0.83], [3.9, 13.36, 2.61], [1.63, 7.03, 2.86], [8.23, 12.86, 11.25], [8.37, 8.95, 9.88], [10.52, 1.0, 1.72], [1.93, 1.49, 5.14], [5.76, 13.42, 8.77], [1.02, 8.45, 7.17], [4.26, 12.79, 12.16], [4.5, 2.25, 0.11], [13.95, 11.23, 12.5], [11.25, 0.15, 12.23], [6.18, 11.1, 4.97], [8.97, 11.78, 7.08], [3.62, 10.45, 9.04], [7.04, 13.5, 0.82], [5.22, 8.11, 2.86], [11.83, 7.37, 8.84], [6.06, 3.72, 9.89], [7.82, 8.04, 6.28], [9.51, 4.53, 10.17], [7.26, 10.04, 13.53], [13.0, 2.88, 3.48], [9.69, 1.17, 8.91], [0.79, 5.18, 5.9], [5.49, 1.06, 5.5], [0.57, 4.29, 10.93], [4.99, 8.06, 11.86], [2.49, 10.24, 0.69], [13.55, 7.18, 13.58], [1.57, 3.87, 0.84], [13.02, 13.17, 4.38], [6.08, 5.53, 1.02], [1.57, 7.55, 10.61], [8.24, 2.86, 12.98], [11.87, 3.9, 7.39], [13.71, 0.3, 9.67], [0.93, 12.11, 7.26], [11.59, 11.24, 9.41], [7.24, 2.34, 2.85], [4.26, 4.66, 5.02], [2.76, 10.39, 4.44], [10.69, 9.45, 13.18], [12.15, 3.53, 13.53], [11.0, 6.43, 4.93], [11.5, 9.9, 5.71], [2.93, 2.91, 8.4]]}}, "density": {"method": "The volume that VASP's r²SCAN+rVV10 gave after the learned potential's quench.", "known_error": "It was about 4% under the measured density in 32 chalcogenide glasses and films.", "g_per_cm3": 4.64}, "thermal_conductivity": {"method": "Calculated by the harmonic theory of Allen and Feldman, in r²SCAN+rVV10 without spin, by our plane-wave PAW DFT code. That relaxed the cell's atoms again at its volume, to 0.003 eV/Å, and found its force constants by perturbation theory, at 300 eV and Γ. They were interpolated to 4×4×4 wavevectors, with the long-ranged forces of the Born charges. A mode's diffusivity sums its couplings to the others by the heat flux, and we gave that sum's delta function a Gaussian's standard deviation of 0.41 meV, which is four spacings of the lower half of the modes. The modes have Bose–Einstein statistics, and the structure is frozen at every temperature. Anharmonicity, the long free paths of sound waves, any electrons' heat and a film's interfaces are left out.", "known_error": "It usually reads low, and it failed its check on changes. For about 35 chalcogenide glasses and films at room temperature, it gave a median of about 0.75 of the measured value, and 0.6 to 1.15 for eight in ten. Most bulk selenides read about 0.7, as did Ge₂Sb₂Te₅, the best-measured film, while one laboratory's films and two Te-rich glasses mostly read high. It followed the changes among bulk Ge–Ga–Se glasses, but among like tellurides it did worse than assuming none. Other temperatures are unchecked, and many such glasses soften or crystallise below 600 K.", "at_300_k_w_per_m_k": 0.193, "along_x_y_and_z_at_300_k_w_per_m_k": [0.161, 0.218, 0.201], "by_temperature_w_per_m_k": {"100 K": 0.17, "150 K": 0.183, "200 K": 0.189, "250 K": 0.192, "300 K": 0.193, "400 K": 0.195, "500 K": 0.196, "600 K": 0.196}}, "dielectric_response": {"method": "Perturbation theory in r²SCAN+rVV10 by our DFT code, on one shifted k-point, with the ions' part from the harmonic modes at Γ. One soft mode can dominate that part in a cell.", "known_error": "These weren't checked against measurements, and defect levels in a quenched cell's gap can inflate them. In 99 chalcogenide cells the electronic constant was a median 6% above that of a method in VASP, and the static one 9%.", "electronic_dielectric_constant": 10.2, "static_dielectric_constant": 23.4, "mean_born_charges_e": {"Ge": 2.25, "Se": -1.92}}, "run_times": ["r²SCAN+rVV10 relaxation, perturbation theory with a field and Allen–Feldman sums in our DFT code (100 atoms): 954 s on 16 vCPUs (AMD EPYC)."]}